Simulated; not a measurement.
{"series": "Molecular crystals with Si bonded to Br, and no metal", "what_changes": "the molecule", "about": "These values are gathered from the members' own records, and the series may have further members that aren't given here. A pair of members is compared in the methods that have both. The methods disagree on it if two put it in opposite orders, each by more than any stated margin, and it's otherwise too close to tell if one is within that margin. Signs are counted likewise. A percentage is null where the mean size is within the margin. Agreement between methods doesn't show that they're right.", "quantities": [{"quantity": "the static energy of sublimation, in kJ/mol", "methods_and_checks": ["Plane-wave PAW DFT in VASP 6.6.1, at 520 eV, without spin–orbit coupling. rev-vdW-DF2 relaxed the crystal, with its cell and in its starting symmetry unless a mode at Γ proved clearly unstable, and the free molecule. r²SCAN-D4, r²SCAN+rVV10 and, in all but the dearest crystals, PBE0-D4 are single points on those structures. The compound is taken to stay this crystal and to evaporate whole: melting, other crystal forms, the loss of a ligand and decomposition weren't calculated, so a value doesn't show that it can be sublimed. In a check against measurements, rev-vdW-DF2 met our marks for enthalpies and temperatures, but missed our mark for changes between like compounds. They're mostly halides, carbonyls, cyclopentadienyls and β-diketonates, with no amide or alkoxide. Some vibrations, single points and gases' shapes were redone after its first scores. On 69 measured crystals the enthalpy's mean error was 13% in rev-vdW-DF2, 13% in r²SCAN-D4, 19% in r²SCAN+rVV10 and 11% in PBE0-D4, with biases of +8%, +3%, +17% and +3%. Part of that is the measurements', as two of one compound differ by 13% on average, in the 39 that have several. In rev-vdW-DF2 the change between 92 like pairs was off by 14 kJ/mol (81% of its mean size), with the right sign in 40 of the 53 changes of 10 kJ/mol or more. On 29, the kelvins at which a measured pressure is reached were off by 8%, 12%, 8% and 12%, in that order of methods, and the pressures by a mean 1.0, 1.6, 1.0 and 1.7 powers of ten. For the 16 metal-organics, hypothetical packings included, log10 of the calculated pressure over the measured one averaged +1.2, +1.9, +0.1 and +2.4, and 9 M(acac)3's entropies of sublimation were 12 to 20% too high, which r²SCAN+rVV10's high enthalpies offset. Hypothetical packings were off by 24% in 25 enthalpies and 15% in 6 temperatures, in rev-vdW-DF2. The worst temperature, ZrBr4's, was off by -44%."], "members": [{"member": "SiBr4 (Br[Si](Br)(Br)Br) in P2_1/c, COD 2105707", "note": "A second DFT program, our DFT code, repeated 44 early crystals' static energies on the same structures. It differed by a mean 1.5% in r²SCAN+rVV10, but was always lower in rev-vdW-DF2: by 4 to 7% for compounds with carbon, and by up to 18% for halides.", "rev-vdW-DF2": 62.7, "r²SCAN-D4": 52.2, "r²SCAN+rVV10": 58.5, "PBE0-D4": 69.3}, {"member": "SiBr4 (Br[Si](Br)(Br)Br) in Pa-3, COD 2105706", "note": "A second DFT program, our DFT code, repeated 44 early crystals' static energies on the same structures. It differed by a mean 1.5% in r²SCAN+rVV10, but was always lower in rev-vdW-DF2: by 4 to 7% for compounds with carbon, and by up to 18% for halides.", "rev-vdW-DF2": 63.6, "r²SCAN-D4": 52.8, "r²SCAN+rVV10": 59.4, "PBE0-D4": 70.0}], "agreement": {"margin": 2.0, "all methods": {"on_each_member's_sign": {"agree": 2, "disagree": 0}, "on_each_pair's_order": {"agree": 0, "disagree": 0, "too_close_to_tell": 1}}, "r²SCAN-D4 against rev-vdW-DF2": {"on_each_member's_sign": {"agree": 2, "disagree": 0}, "on_each_pair's_order": {"agree": 0, "disagree": 0, "too_close_to_tell": 1}, "mean_difference": -10.7, "mean_absolute_difference_as_percent_of_the_mean_size": 16.9, "mean_absolute_difference_in_changes_between_members_as_percent_of_their_mean_size": null}, "r²SCAN+rVV10 against rev-vdW-DF2": {"on_each_member's_sign": {"agree": 2, "disagree": 0}, "on_each_pair's_order": {"agree": 0, "disagree": 0, "too_close_to_tell": 1}, "mean_difference": -4.2, "mean_absolute_difference_as_percent_of_the_mean_size": 6.7, "mean_absolute_difference_in_changes_between_members_as_percent_of_their_mean_size": null}, "PBE0-D4 against rev-vdW-DF2": {"on_each_member's_sign": {"agree": 2, "disagree": 0}, "on_each_pair's_order": {"agree": 0, "disagree": 0, "too_close_to_tell": 1}, "mean_difference": 6.5, "mean_absolute_difference_as_percent_of_the_mean_size": 10.3, "mean_absolute_difference_in_changes_between_members_as_percent_of_their_mean_size": null}}}, {"quantity": "the temperature at which the crystal's vapour pressure is 133 Pa, in K", "methods_and_checks": ["Plane-wave PAW DFT in VASP 6.6.1, at 520 eV, without spin–orbit coupling. rev-vdW-DF2 relaxed the crystal, with its cell and in its starting symmetry unless a mode at Γ proved clearly unstable, and the free molecule. r²SCAN-D4, r²SCAN+rVV10 and, in all but the dearest crystals, PBE0-D4 are single points on those structures. The compound is taken to stay this crystal and to evaporate whole: melting, other crystal forms, the loss of a ligand and decomposition weren't calculated, so a value doesn't show that it can be sublimed. Every method shares rev-vdW-DF2's harmonic vibrations. The crystal has no thermal expansion or disorder, which overstates the entropy of sublimation and the pressure. The gas is ideal, with one conformer and any mirror image. Above its melting point the real pressure is the liquid's, which is lower. In a check against measurements, rev-vdW-DF2 met our marks for enthalpies and temperatures, but missed our mark for changes between like compounds. They're mostly halides, carbonyls, cyclopentadienyls and β-diketonates, with no amide or alkoxide. Some vibrations, single points and gases' shapes were redone after its first scores. On 69 measured crystals the enthalpy's mean error was 13% in rev-vdW-DF2, 13% in r²SCAN-D4, 19% in r²SCAN+rVV10 and 11% in PBE0-D4, with biases of +8%, +3%, +17% and +3%. Part of that is the measurements', as two of one compound differ by 13% on average, in the 39 that have several. In rev-vdW-DF2 the change between 92 like pairs was off by 14 kJ/mol (81% of its mean size), with the right sign in 40 of the 53 changes of 10 kJ/mol or more. On 29, the kelvins at which a measured pressure is reached were off by 8%, 12%, 8% and 12%, in that order of methods, and the pressures by a mean 1.0, 1.6, 1.0 and 1.7 powers of ten. For the 16 metal-organics, hypothetical packings included, log10 of the calculated pressure over the measured one averaged +1.2, +1.9, +0.1 and +2.4, and 9 M(acac)3's entropies of sublimation were 12 to 20% too high, which r²SCAN+rVV10's high enthalpies offset. Hypothetical packings were off by 24% in 25 enthalpies and 15% in 6 temperatures, in rev-vdW-DF2. The worst temperature, ZrBr4's, was off by -44%."], "members": [{"member": "SiBr4 (Br[Si](Br)(Br)Br) in P2_1/c, COD 2105707", "note": "A second DFT program, our DFT code, repeated 44 early crystals' static energies on the same structures. It differed by a mean 1.5% in r²SCAN+rVV10, but was always lower in rev-vdW-DF2: by 4 to 7% for compounds with carbon, and by up to 18% for halides.", "rev-vdW-DF2": 273.0, "r²SCAN-D4": 224.0, "r²SCAN+rVV10": 254.0, "PBE0-D4": 305.0}, {"member": "SiBr4 (Br[Si](Br)(Br)Br) in Pa-3, COD 2105706", "note": "A second DFT program, our DFT code, repeated 44 early crystals' static energies on the same structures. It differed by a mean 1.5% in r²SCAN+rVV10, but was always lower in rev-vdW-DF2: by 4 to 7% for compounds with carbon, and by up to 18% for halides.", "rev-vdW-DF2": 274.0, "r²SCAN-D4": 224.0, "r²SCAN+rVV10": 254.0, "PBE0-D4": 304.0}], "agreement": {"margin": 5.0, "all methods": {"on_each_member's_sign": {"agree": 2, "disagree": 0}, "on_each_pair's_order": {"agree": 0, "disagree": 0, "too_close_to_tell": 1}}, "r²SCAN-D4 against rev-vdW-DF2": {"on_each_member's_sign": {"agree": 2, "disagree": 0}, "on_each_pair's_order": {"agree": 0, "disagree": 0, "too_close_to_tell": 1}, "mean_difference": -49.5, "mean_absolute_difference_as_percent_of_the_mean_size": 18.1, "mean_absolute_difference_in_changes_between_members_as_percent_of_their_mean_size": null}, "r²SCAN+rVV10 against rev-vdW-DF2": {"on_each_member's_sign": {"agree": 2, "disagree": 0}, "on_each_pair's_order": {"agree": 0, "disagree": 0, "too_close_to_tell": 1}, "mean_difference": -19.5, "mean_absolute_difference_as_percent_of_the_mean_size": 7.1, "mean_absolute_difference_in_changes_between_members_as_percent_of_their_mean_size": null}, "PBE0-D4 against rev-vdW-DF2": {"on_each_member's_sign": {"agree": 2, "disagree": 0}, "on_each_pair's_order": {"agree": 0, "disagree": 0, "too_close_to_tell": 1}, "mean_difference": 31.0, "mean_absolute_difference_as_percent_of_the_mean_size": 11.3, "mean_absolute_difference_in_changes_between_members_as_percent_of_their_mean_size": null}}}]}